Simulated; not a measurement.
{"formula": "NbMo3", "space_group": "P4/mmm", "property": "optical response and colour of a metal", "method": {"name": "r²SCAN", "program": "dft", "known_error": "In our tests on 21 metals, its reflectance near 633 nm missed the measured one by 4 percentage points in the median, but by 19 to 28 in copper, TiN and AuAl₂, and in an earlier test by 38 in VN."}, "notes": ["The spectrum is that of independent particles, without local fields or spin–orbit coupling. The free electrons' damping isn't calculated, but taken as 0.1 eV. The transitions between bands are smeared by 0.1 eV, and their lifetimes, which would smooth peaks and dips, are left out.", "A reflectance is a flat surface's at normal incidence, and the colour is that of its mirror reflection in daylight. They and ε are means over polarisations. The film is free-standing and has that mean ε, and the sunlight is AM1.5G. The sphere is far smaller than the wavelength, and a value for a range is a mean over photon energy.", "The lowest plasmon is taken as the first energy at which ε₁ rises through zero with an ε₂ under 2, or under 5 if that zero is sharp. The strongest peak of energy loss can lie far higher. Over 8 eV ε₁ often grazes zero, so the plasmon can be many eV wide, and another zero could have counted. Its energy hasn't been tested against measurement."], "values": {"unscreened_plasma_energy_of_free_electrons_eV": 7.69, "polarisation_of_plasmon_and_onset": "none, as they are those of the mean ε", "lowest_plasmon_eV": 11.16, "interband_onset_eV": null, "reflectance_percent": {"450 nm": 61, "550 nm": 60, "633 nm": 61, "650 nm": 62}, "permittivity_at_633_nm": {"ε1": -2.6, "ε2": 29}, "interband_ε2": {"0.5 eV": 33, "0.75 eV": 21, "1 eV": 28, "1.25 eV": 36, "1.5 eV": 34, "2 eV": 28, "3 eV": 19, "5 eV": 20}, "plasmonic_quality_−ε1/ε2_at_633_nm": 0.09, "colour_CIELAB": {"L*": 82, "a*": -1, "b*": 0, "C*": 1}, "sunlight_absorbed_by_an_opaque_piece_percent": 33, "daylight_through_a_10_nm_film_percent": 14, "width_of_hyperbolic_range_eV": 0.0, "absorption_of_a_small_sphere_in_water_um2_per_um3": {"400 to 700 nm": 10, "700 to 1350 nm": 3.8}, "mean_interband_ε2_from_800_to_2500_nm": 30}, "structure": {"cell": {"a": 4.503, "c": 3.184}, "sites": [["Nb", "1a", 0, 0, 0], ["Mo", "1c", 0.5, 0.5, 0], ["Mo", "2e", 0, 0.5, 0.5]], "relaxed_in": "r²SCAN", "starting_structure": "a calculated one from the Alexandria database"}, "ground_state": {"method": "r²SCAN", "program": "dft", "energy_above_hull_meV_per_atom": 1, "magnetic_order": "none"}, "notes_on_the_results": {"notes": ["The mean ε₁ first rises through zero at 2.12 eV, but with an ε₂ of 29 that is too damped to count as a plasmon. The lowest zero that is sharp, or has little loss, is the plasmon at 11.16 eV.", "Up to 8 eV, the mean ε₂ of the transitions between bands has local peaks of 36 at 1.3 eV and 25 at 4.1 eV. It is already over 1 at 0.3 eV, the lowest energy that is looked at, so no onset is given. A clear window, in which it stays under 1 just above the plasmon, is looked for only where the plasmon lies under 5 eV.", "The absorption of a small sphere of it in water has no strong, clear peak between 0.5 and 5 eV, but rises to 24 μm² per μm³ by 5 eV. The sphere's plasmon needs ε₁ near −3.5 and a small ε₂.", "From 2.10 eV to 2.30 eV, ε₁ is negative for one polarisation and positive for another, and that is the widest of several such stretches. But to count as hyperbolic it has to be larger in size than ε₂ in both, and no such range is 0.05 eV wide. Within that stretch it comes nearest at 2.21 eV, where ε is 0.97 + 29i across c and −1.1 + 32i along c."]}, "run_times": {"this_property": ["r²SCAN single point with independent-particle optics (4 atoms, 882 k-points, 441-point k-mesh for the optics, 71 bands, k·p interpolation between the k-points): 42 s on 4 vCPUs (Intel Xeon)."]}}